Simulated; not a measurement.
{"formula": "Sr3Pt4Zn7", "space_group": "C2/m", "property": "electric field gradients and quadrupole couplings", "method": {"name": "r²SCAN", "program": "dft", "known_error": "These runs use's own PAW data, which differ from the ground state's."}, "notes": ["The gradients are for atoms at rest. Vzz is the tensor's principal value of largest size. A coupling is the size of eQVzz/h, for the isotope's tabulated quadrupole moment Q (Stone, IAEA, INDC(NDS)-0833, 2021). A site's number counts its element's sites in the structure's order.", "Spin–orbit coupling is left out, which can move the gradients at and beside Pt. In our tests it moved some heavy elements' by next to nothing, and Bi's in Bi₂Se₃ by over half."], "caution": "Some of these results are doubtful; see the notes after them.", "values": {"sites": {"Sr1": {"Vzz_1e21_V_per_m2": 1.62, "asymmetry": 0.87, "isotope": "87Sr", "quadrupole_coupling_size_MHz": 12.0, "highest_NQR_line_MHz": 1.87}, "Sr2": {"Vzz_1e21_V_per_m2": 6.24, "asymmetry": 0.27, "isotope": "87Sr", "quadrupole_coupling_size_MHz": 46.0, "highest_NQR_line_MHz": 7.62}, "Pt1": {"Vzz_1e21_V_per_m2": 17.5, "asymmetry": 0.16, "Vzz_axis": "at 73° to its shortest bond (to Zn)"}, "Pt2": {"Vzz_1e21_V_per_m2": -15.3, "asymmetry": 0.53, "Vzz_axis": "at 38° to its shortest bond (to Zn)"}, "Zn1": {"Vzz_1e21_V_per_m2": -9.91, "asymmetry": 0.07, "isotope": "67Zn", "quadrupole_coupling_size_MHz": 29.2, "highest_NQR_line_MHz": 8.76}, "Zn2": {"Vzz_1e21_V_per_m2": -3.85, "asymmetry": 0.9, "isotope": "67Zn", "quadrupole_coupling_size_MHz": 11.3, "highest_NQR_line_MHz": 3.05}, "Zn3": {"Vzz_1e21_V_per_m2": -2.64, "asymmetry": 0.39, "isotope": "67Zn", "quadrupole_coupling_size_MHz": 7.8, "highest_NQR_line_MHz": 2.28}, "Zn4": {"Vzz_1e21_V_per_m2": 7.56, "asymmetry": 0.57, "isotope": "67Zn", "quadrupole_coupling_size_MHz": 22.3, "highest_NQR_line_MHz": 6.33}}}, "structure": {"cell": {"a": 16.003, "b": 4.388, "c": 9.604, "beta": 125.7}, "sites": [["Sr", "2a", 0, 0, 0], ["Sr", "4i", 0.3058, 0, 0.3024], ["Pt", "4i", 0.1124, 0, 0.8246], ["Pt", "4i", 0.3357, 0, 0.7094], ["Zn", "2c", 0, 0, 0.5], ["Zn", "4i", 0.1495, 0, 0.4177], ["Zn", "4i", 0.3193, 0, 0.9754], ["Zn", "4i", 0.4992, 0, 0.7224]], "relaxed_in": "r²SCAN", "starting_structure": "a calculated one from the Alexandria database"}, "ground_state": {"method": "r²SCAN", "program": "dft", "energy_above_hull_meV_per_atom": 48, "magnetic_order": "none"}, "notes_on_the_results": {"notes": ["By Löwdin's projections in the DFT code, Pt1's d orbitals hold 9.33 electrons, and dxy + dx²−y² − (dxz + dyz)/2 − dz² is −0.05, with z along the axis of Vzz; Pt2's d orbitals hold 9.32 electrons, and dxy + dx²−y² − (dxz + dyz)/2 − dz² is 0.00, with z along the axis of Vzz. These counts move charge from anions to cations, so they compare only between sites with like neighbours, and to about 0.03 electron. A positive imbalance makes Vzz more positive, but uneven p orbitals, which aren't counted, often outweigh it.", "The gradient at Pt1 and Pt2 is what is left of large parts that cancel.", "At Sr1, Sr2, Zn1, Zn2, Zn3 and Zn4, a coarser mesh of k-points may change the gradient by up to a quarter, or by 0.04 × 10²¹ V/m² where it is small.", "We haven't compared a gradient at Pt1 and Pt2 with measurement, so the known error doesn't cover it.", "Where the asymmetry is near 1, Vzz's sign and axis say little."]}, "run_times": {"this_property": ["r²SCAN single point with electric field gradients (14 atoms, 675 k-points): 49 s on 16 vCPUs (Intel Xeon).", "r²SCAN single point with electric field gradients on a coarser k-mesh as a check (14 atoms, 324 k-points): 69 s on 4 vCPUs (Intel Xeon).", "r²SCAN single point (14 atoms, 324 k-points): 33 s on 16 vCPUs (Intel Xeon).", "Together these used 26 vCPU-minutes."]}}